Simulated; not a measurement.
{"material": "amorphous SiO₂/largely crystalline HfO₂ with an oxide layer of 75% Sc and 25% Mo", "family": "dipole layers between amorphous silica and largely crystalline hafnia", "design": {"dopant": "Sc", "codopant": "Mo", "share": 25}, "added_cations_1e14_per_cm2": {"Mo": 1.81, "Sc": 5.44}, "method": "Learned potentials made this structure. NEP89 quenched the two films, and PET-MAD relaxed them, and then, with every mass set to 25 u, melted the middle of the stack at 5000 K, held it at 3200 K for 4.5 ps, cooled it to 1400 K in 9 ps and then to 100 K, and relaxed it. r²SCAN at 500 eV (PAW, Γ point, dipole correction) then relaxed it for up to 12 steps, towards 0.12 eV/Å. Atoms tagged 0 stayed where the potentials put them, and those tagged 2 moved as one body. The undoped stacks' and crystalline oxides' values were calculated beforehand in the DFT code, with the same PAW files. A threshold shift is the vacuum step of a blank, which is the same stack with a layer of HfO₂, less this stack's.", "check_against_measurements": "This method missed its check: for six elements, differences between mean shifts were 0.32 V off, where 0.25 was allowed and predicting no change gives 0.44. That supports a large change's direction, and not its size. The other quantities are unchecked. No measured shift was compared for Mo. Measured with Sc alone, in other stacks: −0.05 V for a whole film of its oxide, with fixed charge taken out (Adachi et al., ECS Transactions 11(4), 157, 2007).", "limits": "There is no silicon channel, gate metal or fixed charge, and the layer was put at the interface by hand. The potentials have no explicit long-range electrostatics. PET-MAD's energies favour large dipoles more than r²SCAN's do, so it probably exaggerates differences between layers. The slab's free faces can set its gap. The melt's height is fixed by an assumed volume for each oxide, which the added thickness mostly repeats.", "note": "This is one small glass. Its step scatters from glass to glass by 0.6 to 1.2 V, depending on the layer, so only the mean of many is a prediction. A state's shares are as the DFT code divides it among the atoms, and another division would give other shares.", "zero_of_the_shifts": "The blank only adds HfO₂ to HfO₂, which should shift nothing, yet its vacuum step lies 0.26 ± 0.05 V from that of the stack with no layer, for an unknown cause. So the zero of these shifts is unsure by about that much, and those from the blank were mostly more negative than the measured ones. This layer's mean shift is negative from the blank and positive from the stack with no layer, so the calculation doesn't show which way it moves a threshold.", "threshold_shift_of_all_cells_V": {"mean": -0.052, "standard_error": 0.078, "cells": 125, "mean_from_the_stack_with_no_layer": 0.204}, "r2SCAN": {"vacuum_step_hafnia_less_silica_eV": -0.719, "slab_gap_eV": 2.629, "highest_filled_state_shares": {"O": 0.93, "Si": 0.0, "Hf": 0.04, "Sc": 0.03, "Mo": 0.0}, "lowest_empty_state_shares": {"O": 0.42, "Si": 0.01, "Hf": 0.01, "Sc": 0.02, "Mo": 0.55}, "threshold_shift_V": -0.958, "largest_force_left_eV_per_angstrom": 0.113, "dopants": {"Mo": {"effective_coordination_number": 3.91, "oxygen_bond_angstrom": 1.764, "share_of_its_oxygens_on_Si": 0.12, "share_of_its_oxygens_on_Hf": 0.25}, "Sc": {"effective_coordination_number": 4.66, "oxygen_bond_angstrom": 2.053, "share_of_its_oxygens_on_Si": 0.36, "share_of_its_oxygens_on_Hf": 0.44}}, "Si_O_Si_bridges": 43, "oxygens_on_one_Si": 10, "O_O_bonds": 0}, "structure_from_the_learned_potentials": {"cell_angstrom": [10.5, 10.5, 29.0], "elements": "O O O O Si O O Si Si Si O O Si O O O O Si Si O O O O O Si Si O Si O O O O O Si Si Si O Si Si Si Si O O O O O O Si O O O O O O O O O O Si Si Si O O Si O O Si O O O Si O O O Hf O O Hf O O O Hf O O Hf O Hf Hf O O O O Hf Hf Hf O O O Hf Hf O O O O O O O Hf Hf Hf Hf O O Hf Hf O O O O Hf O O Hf Hf O Hf O Hf O O O Hf O O O O O O Hf O O O O O O O Sc O Sc O O O O O O Sc O Sc Mo Sc O O O Sc O Mo O", "tags": "01001011111001110110111010011010100000000111001001101010000100000110111021211212122221222112111221122222221111111222111112112112121212122222121111111111111111111111111", "positions_angstrom": [[6.782, 2.084, 7.303], [9.911, 6.631, 10.106], [2.41, 1.189, 8.1], [6.141, 0.869, 5.063], [2.352, 7.273, 12.823], [6.708, 7.78, 6.331], [6.628, 10.271, 11.874], [1.534, 0.873, 12.376], [10.193, 5.095, 9.581], [7.377, 8.831, 11.733], [3.421, 3.423, 12.441], [4.824, 8.987, 5.184], [7.979, 6.825, 6.749], [5.807, 2.444, 11.757], [4.738, 6.219, 9.644], [7.402, 4.53, 18.671], [10.348, 5.186, 7.985], [1.728, 0.521, 9.48], [8.465, 7.272, 9.656], [9.706, 1.882, 7.705], [2.351, 0.748, 10.946], [6.124, 7.739, 11.83], [8.874, 4.169, 9.927], [5.014, 4.557, 7.5], [6.65, 1.185, 11.064], [10.426, 5.354, 6.369], [1.465, 5.712, 5.917], [3.1, 2.598, 13.859], [1.992, 9.441, 9.189], [2.702, 5.34, 8.195], [0.765, 2.271, 12.262], [10.083, 3.88, 5.813], [0.385, 10.306, 12.751], [9.359, 0.531, 8.54], [7.016, 2.098, 5.69], [4.957, 0.007, 5.791], [5.346, 5.989, 5.241], [6.513, 0.741, 8.16], [1.21, 9.049, 7.823], [5.143, 7.518, 5.851], [9.977, 2.309, 6.159], [8.107, 8.732, 10.279], [0.986, 7.95, 12.149], [1.867, 3.391, 14.501], [9.336, 6.486, 5.874], [7.905, 10.429, 8.178], [5.926, 0.997, 9.628], [2.366, 6.455, 7.068], [0.948, 1.643, 5.824], [8.722, 8.658, 12.696], [8.168, 1.596, 10.813], [7.331, 5.355, 6.939], [2.812, 8.195, 14.089], [8.602, 1.874, 5.35], [4.161, 3.696, 9.923], [1.222, 7.476, 7.613], [6.362, 3.542, 5.29], [3.753, 7.246, 6.714], [2.174, 0.802, 6.504], [5.067, 6.608, 11.212], [5.979, 4.816, 6.22], [10.334, 9.829, 8.098], [5.356, 10.391, 7.389], [4.13, 4.898, 8.816], [1.809, 9.721, 6.476], [3.62, 7.058, 11.809], [4.703, 3.619, 11.456], [3.577, 0.885, 5.683], [0.072, 0.962, 9.771], [5.501, 5.048, 11.8], [10.362, 8.779, 13.023], [8.545, 7.534, 8.069], [7.624, 5.59, 22.11], [4.561, 4.704, 19.087], [2.372, 6.709, 22.407], [7.409, 9.671, 18.053], [7.165, 0.909, 14.242], [9.374, 1.457, 22.408], [1.9, 6.304, 16.414], [7.622, 8.116, 21.918], [7.64, 1.682, 18.36], [4.122, 4.125, 23.507], [4.114, 2.869, 21.924], [5.873, 8.082, 23.87], [2.372, 1.46, 22.408], [7.599, 5.636, 13.72], [5.874, 6.708, 22.402], [4.122, 9.374, 23.505], [2.375, 5.275, 23.937], [0.016, 4.018, 17.876], [4.522, 2.571, 14.644], [0.619, 8.115, 21.921], [7.647, 8.334, 19.722], [1.653, 8.122, 15.673], [3.88, 3.028, 19.816], [5.876, 5.273, 23.931], [0.621, 2.866, 21.926], [4.277, 9.736, 18.294], [5.839, 0.512, 18.688], [5.874, 1.458, 22.407], [9.373, 2.83, 23.879], [2.37, 8.082, 23.876], [5.873, 0.022, 23.934], [2.374, 0.024, 23.935], [4.122, 0.343, 22.115], [7.622, 2.866, 21.923], [4.089, 1.699, 18.316], [9.279, 5.568, 18.58], [7.777, 3.008, 19.859], [2.487, 0.328, 18.389], [4.184, 8.333, 19.768], [9.604, 9.364, 19.442], [7.76, 7.027, 18.218], [0.622, 9.371, 23.506], [7.623, 9.37, 23.504], [9.374, 0.02, 23.935], [2.502, 6.955, 20.28], [2.215, 9.416, 19.774], [0.659, 1.365, 18.269], [9.309, 0.496, 18.293], [9.297, 6.963, 20.3], [7.624, 0.341, 22.117], [0.578, 2.986, 19.661], [2.664, 5.688, 18.455], [9.372, 8.079, 23.873], [0.657, 8.074, 19.87], [9.461, 4.224, 20.136], [7.624, 4.124, 23.504], [5.849, 2.005, 20.232], [9.372, 5.273, 23.933], [2.305, 1.662, 20.238], [0.624, 4.122, 23.51], [6.164, 5.742, 16.24], [5.872, 2.833, 23.875], [5.924, 7.043, 20.187], [0.624, 0.339, 22.116], [0.625, 5.588, 22.117], [2.372, 2.833, 23.88], [9.375, 6.707, 22.404], [4.114, 8.118, 21.921], [9.392, 1.671, 20.227], [4.122, 5.592, 22.116], [2.701, 1.06, 13.503], [2.649, 4.004, 17.344], [5.936, 0.665, 16.507], [0.847, 4.34, 10.435], [1.018, 4.302, 12.539], [9.102, 5.662, 16.274], [7.865, 4.958, 11.715], [4.137, 7.072, 18.179], [0.625, 6.622, 18.531], [9.268, 0.106, 16.38], [1.828, 5.852, 13.348], [7.402, 6.25, 10.286], [0.01, 8.348, 14.577], [5.942, 5.939, 18.358], [9.508, 4.155, 12.444], [1.228, 4.389, 16.205], [6.167, 1.925, 15.236], [9.799, 2.674, 10.928], [5.967, 9.595, 20.146], [7.527, 7.974, 15.286], [2.153, 4.231, 19.915], [7.614, 9.835, 15.996], [1.828, 9.595, 16.937], [7.63, 6.199, 15.398], [7.11, 3.218, 15.762]]}, "structure_after_r2SCAN": {"cell_angstrom": [10.5, 10.5, 29.0], "elements": "O O O O Si O O Si Si Si O O Si O O O O Si Si O O O O O Si Si O Si O O O O O Si Si Si O Si Si Si Si O O O O O O Si O O O O O O O O O O Si Si Si O O Si O O Si O O O Si O O O Hf O O Hf O O O Hf O O Hf O Hf Hf O O O O Hf Hf Hf O O O Hf Hf O O O O O O O Hf Hf Hf Hf O O Hf Hf O O O O Hf O O Hf Hf O Hf O Hf O O O Hf O O O O O O Hf O O O O O O O Sc O Sc O O O O O O Sc O Sc Mo Sc O O O Sc O Mo O", "tags": "01001011111001110110111010011010100000000111001001101010000100000110111021211212122221222112111221122222221111111222111112112112121212122222121111111111111111111111111", "positions_angstrom": [[6.782, 2.084, 7.303], [9.878, 6.637, 10.116], [2.41, 1.189, 8.1], [6.141, 0.869, 5.063], [2.317, 7.241, 12.874], [6.708, 7.78, 6.331], [6.72, 10.357, 11.851], [1.612, 0.873, 12.306], [10.195, 5.118, 9.586], [7.38, 8.867, 11.713], [3.603, 3.305, 12.364], [4.824, 8.987, 5.184], [7.979, 6.825, 6.749], [6.13, 2.586, 11.627], [4.702, 6.231, 9.653], [7.758, 5.018, 18.532], [10.348, 5.186, 7.985], [1.772, 0.513, 9.471], [8.441, 7.282, 9.653], [9.706, 1.882, 7.705], [2.46, 0.753, 10.904], [6.07, 7.823, 11.788], [8.89, 4.177, 9.934], [5.014, 4.557, 7.5], [6.789, 1.2, 10.939], [10.426, 5.354, 6.369], [1.465, 5.712, 5.917], [3.229, 2.544, 13.79], [2.012, 9.428, 9.179], [2.702, 5.34, 8.195], [0.854, 2.285, 12.196], [10.083, 3.88, 5.813], [0.448, 10.294, 12.567], [9.359, 0.531, 8.54], [7.016, 2.098, 5.69], [4.957, 0.007, 5.791], [5.346, 5.989, 5.241], [6.513, 0.741, 8.16], [1.21, 9.049, 7.823], [5.143, 7.518, 5.851], [9.977, 2.309, 6.159], [8.075, 8.743, 10.252], [0.912, 7.819, 12.188], [2.041, 3.397, 14.43], [9.336, 6.486, 5.874], [7.905, 10.429, 8.178], [5.888, 0.995, 9.616], [2.366, 6.455, 7.068], [0.948, 1.643, 5.824], [8.747, 8.704, 12.644], [8.3, 1.44, 10.436], [7.331, 5.355, 6.939], [2.789, 8.35, 13.966], [8.602, 1.874, 5.35], [4.255, 3.685, 9.893], [1.222, 7.476, 7.613], [6.362, 3.542, 5.29], [3.753, 7.246, 6.714], [2.174, 0.802, 6.504], [5.049, 6.63, 11.218], [5.979, 4.816, 6.22], [10.334, 9.829, 8.098], [5.356, 10.391, 7.389], [4.13, 4.898, 8.816], [1.809, 9.721, 6.476], [3.579, 6.951, 11.859], [4.854, 3.627, 11.402], [3.577, 0.885, 5.683], [0.164, 0.974, 9.742], [5.545, 5.087, 11.805], [10.374, 8.818, 12.987], [8.545, 7.534, 8.069], [7.969, 6.082, 21.964], [4.906, 5.182, 18.978], [2.717, 7.201, 22.26], [7.777, 10.151, 17.967], [7.482, 1.098, 14.097], [9.719, 1.949, 22.261], [2.228, 6.754, 16.295], [7.967, 8.608, 21.771], [7.994, 2.175, 18.2], [4.467, 4.617, 23.36], [4.459, 3.36, 21.777], [6.217, 8.573, 23.723], [2.717, 1.952, 22.262], [7.799, 5.982, 13.55], [6.219, 7.199, 22.255], [4.466, 9.866, 23.358], [2.72, 5.767, 23.79], [0.501, 4.599, 17.693], [4.659, 2.473, 14.546], [0.964, 8.607, 21.774], [7.992, 8.795, 19.591], [1.767, 8.535, 15.634], [4.237, 3.498, 19.667], [6.22, 5.765, 23.784], [0.965, 3.358, 21.779], [4.621, 10.21, 18.171], [6.185, 0.974, 18.577], [6.218, 1.95, 22.26], [9.718, 3.322, 23.732], [2.715, 8.574, 23.73], [6.217, 0.514, 23.787], [2.718, 0.516, 23.788], [4.467, 0.835, 21.968], [7.967, 3.357, 21.776], [4.442, 2.17, 18.161], [9.639, 6.057, 18.396], [8.121, 3.49, 19.708], [2.835, 0.806, 18.221], [4.511, 8.798, 19.622], [9.945, 9.86, 19.337], [8.092, 7.516, 18.06], [0.967, 9.863, 23.359], [7.968, 9.862, 23.357], [9.718, 0.512, 23.788], [2.814, 7.43, 20.118], [2.544, 9.903, 19.602], [0.995, 1.854, 18.104], [9.646, 0.968, 18.166], [9.645, 7.428, 20.145], [7.968, 0.833, 21.97], [0.935, 3.463, 19.492], [2.986, 6.161, 18.266], [9.717, 8.571, 23.726], [0.992, 8.578, 19.73], [9.828, 4.698, 19.926], [7.969, 4.616, 23.356], [6.2, 2.484, 20.087], [9.716, 5.765, 23.786], [2.652, 2.146, 20.08], [0.968, 4.614, 23.363], [6.411, 6.058, 16.12], [6.216, 3.325, 23.728], [6.267, 7.515, 20.044], [0.968, 0.831, 21.969], [0.97, 6.08, 21.97], [2.716, 3.324, 23.733], [9.719, 7.199, 22.257], [4.459, 8.61, 21.774], [9.734, 2.158, 20.078], [4.466, 6.084, 21.969], [2.739, 1.023, 13.47], [3.135, 4.517, 17.094], [6.332, 1.04, 16.414], [0.842, 4.389, 10.478], [0.97, 4.283, 12.601], [9.307, 6.068, 16.11], [7.882, 4.994, 11.725], [4.473, 7.539, 18.039], [0.915, 7.242, 18.29], [9.628, 0.481, 16.266], [1.819, 5.84, 13.526], [7.369, 6.262, 10.27], [0.052, 8.596, 14.584], [6.275, 6.399, 18.241], [9.481, 4.039, 12.448], [1.695, 4.811, 15.959], [6.436, 2.143, 15.014], [9.853, 2.664, 10.874], [6.3, 10.066, 20.023], [7.67, 8.327, 15.167], [2.503, 4.697, 19.708], [7.978, 10.176, 15.91], [2.17, 10.077, 16.76], [7.832, 6.559, 15.245], [7.278, 3.574, 15.33]]}, "run_times": ["melt and quench of 2 cells with the learned potential PET-MAD, 64 runs (167 atoms): 2,486 to 5,265 s each on 4 vCPUs (AMD EPYC, Intel Xeon).", "r²SCAN relaxation, 127 runs (167 atoms): 100 to 968 s each on 16 vCPUs (AMD EPYC, Intel Xeon).", "HSE06 single point, 4 runs (167 atoms): 435 to 449 s each on 16 vCPUs (AMD EPYC)."]}